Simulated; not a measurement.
{"formula": "RbAuPo", "space_group": "Pmma", "property": "band gap", "method": {"name": "HSE06, without phonons or spin–orbit coupling, but for the values that name the coupling", "program": "dft", "known_error": "We have no test against measurement on compounds of Po or At, and in our tests on 56 of Tl, Pb or Bi, HSE06 without spin–orbit coupling missed the measured gap by 0.5 eV on average, and was usually too wide."}, "notes": ["HSE06's band edges were sought on its k-mesh, at points where the ground state's bands lie at or near their edges, and where its own levels pointed to a narrower gap. So a place that symmetry doesn't fix is usually taken from those bands, and is only rough.", "The change that spin–orbit coupling makes to the gap is from HSE06 made self-consistent with it.", "In our tests on 16 gaps under 4 eV, HSE06 with the coupling was 0.2 eV narrower than measured on average, and it can be 1 eV narrower in an ionic crystal.", "Coordinates of k are in the reciprocal axes of the conventional cell.", "The remaining notes are on the crystal's structure and ground state.", "Nearly all the compounds of Po from which the hull is built are copies of like elements' compounds, so a missing competing phase is likelier than usual.", "The ground state's two gaps alone don't show whether spin–orbit coupling has inverted the bands."], "values": {"band_gap_eV": 1.3, "gap_type": "indirect", "valence_top_at": "zone-boundary point k = (0, 0, 0.5)", "conduction_bottom_at": "near k = (0, 0, 0.11)", "least_direct_gap_eV": 1.39, "least_direct_gap_at": "near k = (0, 0, 0.06)", "band_gap_with_spin_orbit_eV": 0.93, "least_direct_gap_with_spin_orbit_eV": 1.08}, "structure": {"cell": {"a": 5.766, "b": 5.204, "c": 7.409}, "sites": [["Rb", "2e", 0.25, 0, 0.2744], ["Au", "2b", 0, 0.5, 0], ["Po", "2f", 0.25, 0.5, 0.688]], "relaxed_in": "r²SCAN+rVV10", "starting_structure": "a calculated one, made by putting other elements into a structure from the Materials Project or the Crystallography Open Database, with its cell estimated from like compounds, by learned potentials and a fit to DFT's volumes"}, "ground_state": {"method": "r²SCAN+rVV10", "program": "dft", "energy_above_hull_meV_per_atom": 0, "band_gap_eV": 0.98, "band_gap_with_spin_orbit_eV": 0.67, "magnetic_order": "none"}, "run_times": {"this_property": ["HSE06 single point with band energies, 3 runs (6 atoms): from 25 s (54 k-points, bands at 8 k-points) to 34 s (90 k-points, bands at 6 k-points) on 16 vCPUs (Intel Xeon), summing to 88 s.", "HSE06+SOC single point with band energies (6 atoms, 54 k-points, bands at 3 k-points): 17 min on 16 vCPUs (Intel Xeon).", "Together these used 4.9 vCPU-hours."]}}